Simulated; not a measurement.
{"formula": "LiMn2(PO4)3", "space_group": "P-1", "property": "orbital make-up of the electronic states", "method": {"name": "r²SCAN+U (U = 1.7 eV on Mn), with Löwdin's projections of the states", "program": "our DFT code", "known_error": "In our tests on eleven compounds of Cr to Ni, VASP's U, which acts on other orbitals than our DFT code's, gave the d states 1 to 9 points more of the valence edge, in one made the lowest empty state another band's, and moved the d states' centre up by up to 0.4 eV and the anion's p down by up to 0.6 in the five where those were compared, while another choice of orbitals often changes a share by 10 to 60% of itself."}, "notes": ["Our DFT code projects the states on free atoms' orbitals, made orthogonal by Löwdin's method, and our own script averages over energy, so counts and shares are approximate.", "A shell's centre is the mean energy of the middle 80% of its filled states, over all its element's atoms, and its marks are the means around their 10% and 90% points. Its count includes its share of the bonds, so a formally empty shell has one too.", "What a shell has below the lowest energy that is counted, as in the 2s bands of N, O and F, is left out, so its count can be short.", "Energies are from the valence-band top, and states are counted down to −12 eV. A shell may have gaps between its marks, so its centre is a mean and needn't be a level. Weight in a distant band can pull a mark far out, and the centre too.", "The U lowers the filled states of the shell that it acts on and raises the empty ones, so these figures depend on its size.", "The shares of the highest filled and the lowest empty state are means over any states that are degenerate with them. Those within 0.3 eV can differ, since a flatter band nearby can outweigh that state.", "The rest of the states lies in shells that aren't named, such as most elements' outer s, or in no orbital, as between the atoms. Most metals' empty p shells aren't projected on, so their neighbours' counts and shares take in part of that weight.", "The remaining notes are on the crystal's structure and ground state.", "In our tests on oxides, the gap in r²SCAN with a U missed measured ones by 0.5 eV on average, and was about as often too wide as too narrow.", "r²SCAN+U can choose the wrong magnetic order, or give one to a crystal that really has none."], "structure": {"cell": {"a": 8.031, "b": 8.12, "c": 8.59, "alpha": 62.08, "beta": 62.26, "gamma": 60.29}, "sites": [["Li", "2i", 0.2396, 0.4344, 0.1237], ["Mn", "2i", 0.1411, 0.6462, 0.574], ["Mn", "2i", 0.3501, 0.8541, 0.9467], ["P", "2i", 0.037, 0.2486, 0.7489], ["P", "2i", 0.2517, 0.0291, 0.2491], ["P", "2i", 0.4681, 0.5346, 0.7481], ["O", "2i", 0.0138, 0.2991, 0.5637], ["O", "2i", 0.1061, 0.4001, 0.7386], ["O", "2i", 0.1132, 0.2415, 0.261], ["O", "2i", 0.172, 0.7118, 0.098], ["O", "2i", 0.181, 0.0343, 0.7966], ["O", "2i", 0.1956, 0.8795, 0.4365], ["O", "2i", 0.2124, 0.012, 0.0989], ["O", "2i", 0.2563, 0.6234, 0.7343], ["O", "2i", 0.373, 0.4998, 0.4311], ["O", "2i", 0.4689, 0.0066, 0.2012], ["O", "2i", 0.469, 0.3373, 0.9128], ["O", "2i", 0.5028, 0.6745, 0.7951]], "relaxed_in": "r²SCAN+U (U = 1.7 eV on Mn)", "starting_structure": "a calculated one from the Materials Project"}, "values": {"filled_shells": {"Mn 3d": {"electrons_per_atom": 4.7, "centre_eV": -4.17, "lower_mark_eV": -6.6, "upper_mark_eV": -1.2}, "P 3p": {"electrons_per_atom": 1.0, "centre_eV": -5.13, "lower_mark_eV": -6.6, "upper_mark_eV": -2.1}, "O 2p": {"electrons_per_atom": 5.0, "centre_eV": -2.9, "lower_mark_eV": -6.7, "upper_mark_eV": -0.4}}, "shares_within_0.3_eV_of_the_valence_band_top_percent": {"O 2p": 95, "Mn 3d": 3, "the rest": 2}, "shares_within_0.3_eV_of_the_conduction_band_bottom_percent": {"Mn 3d": 55, "O 2p": 32, "P 3p": 2, "the rest": 11}, "shares_of_the_highest_filled_state_percent": {"O 2p": 97, "Mn 3d": 1, "the rest": 1}, "shares_of_the_lowest_empty_state_percent": {"Mn 3d": 56, "O 2p": 31, "P 3p": 2, "the rest": 11}}, "ground_state": {"method": "r²SCAN+U", "program": "our DFT code", "energy_above_hull_meV_per_atom": 14, "magnetic_order": "antiferromagnetic"}, "run_times": {"this_property": ["Our DFT code, r²SCAN+U single point with density of states (36 atoms, 80 k-points, 720-point k-mesh for the density of states, spin-polarised): 23 min on 16 vCPUs (Intel Xeon)."]}}